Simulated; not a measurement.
{"formula": "Ca2ZnWO6", "space_group": "C2/m", "property": "electric field gradients and quadrupole couplings", "method": {"name": "r²SCAN", "program": "dft", "known_error": "In our tests on 74 crystals, 83 quadrupole couplings of various elements lay typically 10% from the measured ones, and within 25% four times in five, though small ones can be far off."}, "notes": ["The gradients are for atoms at rest. Vzz is the tensor's principal value of largest size. A coupling is the size of eQVzz/h, for the isotope's tabulated quadrupole moment Q (Stone, IAEA, INDC(NDS)-0833, 2021). A site's number counts its element's sites in the structure's order.", "Spin–orbit coupling is left out, which can move the gradients at and beside W. In our tests it moved some heavy elements' by next to nothing, and Bi's in Bi₂Se₃ by over half.", "We haven't compared a gradient at W with measurement, so the known error doesn't cover it.", "The remaining notes are on the crystal's structure and ground state.", "In a wide-gap oxide of Ti, V, Nb, Ta, Mo or W, the gap in r²SCAN is typically 0 to 15% below the measured edge of absorption, by our tests.", "With spin–orbit coupling a gap in r²SCAN is usually too narrow, so it needn't be nearer the real one than the gap without."], "caution": "Some of these results are doubtful; see the notes after them.", "structure": {"cell": {"a": 9.498, "b": 5.493, "c": 5.497, "beta": 125.02}, "sites": [["Ca", "4i", 0.2499, 0, 0.7313], ["Zn", "2a", 0, 0, 0], ["W", "2d", 0, 0.5, 0.5], ["O", "4i", 0.2648, 0, 0.1642], ["O", "8j", 0.0551, 0.2567, 0.3168]], "relaxed_in": "r²SCAN", "starting_structure": "a calculated one from the Alexandria database"}, "values": {"sites": {"Ca": {"Vzz_1e21_V_per_m2": -2.75, "asymmetry": 0.47, "isotope": "43Ca", "quadrupole_coupling_size_MHz": 2.71, "highest_NQR_line_MHz": 0.568}, "Zn": {"Vzz_1e21_V_per_m2": 1.86, "asymmetry": 0.72, "Vzz_axis": "towards a neighbouring O", "isotope": "67Zn", "quadrupole_coupling_size_MHz": 5.49, "highest_NQR_line_MHz": 1.52}, "W": {"Vzz_1e21_V_per_m2": 5.38, "asymmetry": 0.92}, "O1": {"Vzz_1e21_V_per_m2": 2.12, "asymmetry": 0.85, "isotope": "17O", "quadrupole_coupling_size_MHz": 1.31, "highest_NQR_line_MHz": 0.355}, "O2": {"Vzz_1e21_V_per_m2": 2.49, "asymmetry": 0.38, "isotope": "17O", "quadrupole_coupling_size_MHz": 1.54, "highest_NQR_line_MHz": 0.45}}}, "ground_state": {"method": "r²SCAN", "program": "dft", "energy_above_hull_meV_per_atom": 40, "magnetic_order": "none"}, "notes_on_the_results": {"notes": ["Where the asymmetry is near 1, Vzz's sign and axis say little."]}, "run_times": {"this_property": ["r²SCAN single point with electric field gradients (10 atoms, 7×7×7 k-mesh): 17 s on 4 vCPUs (AMD EPYC)."]}}